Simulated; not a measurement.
{"formula": "Pt2Cu3Au2", "space_group": "C2/m", "property": "Mössbauer parameters", "of": {"nucleus": "197Au"}, "method": {"name": "r²SCAN", "program": "dft", "known_error": "Those of linear gold(I) were 11 to 38% too small, and those of square-planar gold(III) up to 1.9 mm/s off, most of all where the measured one is near zero."}, "notes": ["Spin–orbit coupling is left out, which can move the gradients at and beside Pt and Au. In our tests it moved some heavy elements' by next to nothing, and Bi's in Bi₂Se₃ by over half."], "values": {"sites": {"Au": {"isomer_shift_mm_per_s": null, "quadrupole_splitting_mm_per_s": 0.92, "Vzz_1e21_V_per_m2": 8.17, "asymmetry": 0.61, "Vzz_axis": "at 34° to its shortest bond (to Cu)"}}}, "structure": {"cell": {"a": 11.718, "b": 2.797, "c": 6.709, "beta": 113.17}, "sites": [["Pt", "4i", 0.132, 0, 0.4259], ["Cu", "2a", 0, 0, 0], ["Cu", "4i", 0.4295, 0, 0.2905], ["Au", "4i", 0.2915, 0, 0.8618]], "relaxed_in": "r²SCAN", "starting_structure": "a calculated one from the Alexandria database"}, "ground_state": {"method": "r²SCAN", "program": "dft", "energy_above_hull_meV_per_atom": 68, "magnetic_order": "none"}, "notes_on_the_results": {"notes": ["The parameters are for atoms at rest. Velocities are for the γ ray of 77.3 keV. The splitting has the sign of eQVzz, for the ground level's tabulated quadrupole moment Q of +547 mb (Stone, IAEA, INDC(NDS)-0833, 2021).", "At Au the isomer shift comes out as +0.76 mm/s.", "By Löwdin's projections in the DFT code, Au's d orbitals hold 9.73 electrons, and dxy + dx²−y² − (dxz + dyz)/2 − dz² is −0.01, with z along the axis of Vzz. These counts move charge from anions to cations, so they compare only between sites with like neighbours, and to about 0.03 electron. A positive imbalance makes Vzz more positive, but uneven p orbitals, which aren't counted, often outweigh it.", "The isomer shift is against a source in Pt, from the density at the nucleus by a straight line that is fitted to the measured shifts of 12 sites. It misses those by nearly a fifth of their range, so the shift isn't given as a value."]}, "run_times": {"this_property": ["r²SCAN single point with electric field gradients (7 atoms, 3,900 k-points): 74 s on 16 vCPUs (Intel Xeon).", "r²SCAN single point with electric field gradients on a coarser k-mesh as a check (7 atoms, 1,920 k-points): 83 s on 4 vCPUs (Intel Xeon).", "r²SCAN single point (7 atoms, 864 k-points): 51 s on 4 vCPUs (AMD EPYC).", "Together these used 29 vCPU-minutes."]}}